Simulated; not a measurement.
{"formula": "Rb4Ce3VS8", "space_group": "R-3m", "property": "relaxed structure and formation energy", "method": {"name": "r²SCAN+rVV10", "program": "dft", "known_error": "On compounds with a large volume per atom in our tests, it missed measured formation enthalpies by 0.06 eV per atom and volumes by 1.7% on average. Its competing phases and elements may have used any of our builds. Put on one zero, their energies agreed within 0.13 meV per atom in nine of ten, but about one magnetic run in fifty ended in another state."}, "notes": ["A learned potential took the relaxation's first steps, and DFT finished it. No distortion of lower symmetry was looked for, except any that an order of spins or orbitals brings, so the crystal may be unstable against one.", "The hull is built from a list of measured and predicted phases of these elements, in the same method. Most of those were relaxed by a learned potential and then loosely by DFT, which in a few left the potential's cell as it was.", "In our tests the cohesive energies of 22 transition metals missed by 0.4 eV per atom on average, and a compound carries its elements' errors in proportion.", "The states at the Fermi level are averaged over about 0.1 eV.", "A label such as Rb1 counts that element's sites, in the structure's order.", "The formation energy is relative to bcc Rb, fcc Ce, bcc V and orthorhombic S₈.", "Our list of phases has no other structure of this formula, so none was compared.", "r²SCAN leaves the 4f electron of trivalent Ce at the Fermi level, which can make an insulator a metal. A partly filled 4f shell has several states in r²SCAN, and a calculation can end in one that is up to 0.1 eV per atom above the lowest.", "Without a U, r²SCAN+rVV10 can turn an insulating sulfide or selenide with moments into a metal, as r²SCAN did GaV₄S₈ in our tests, though most such metals had no gap in HSE06 either.", "r²SCAN+rVV10 can give a metal moments that are too large, or that the real one lacks, and can choose the wrong order.", "The moment on Ce is the spin alone, without the orbital moment, which opposes the spin and is usually larger."], "caution": "Some of these results are doubtful; see the notes after them.", "structure": {"cell": {"a": 8.163, "c": 22.811}, "sites": [["Rb", "3a", 0, 0, 0], ["Rb", "9e", 0.5, 0, 0], ["Ce", "9d", 0.5, 0, 0.5], ["V", "3b", 0, 0, 0.5], ["S", "6c", 0, 0, 0.234], ["S", "18h", 0.1592, 0.8408, 0.5635]], "relaxed_in": "r²SCAN+rVV10", "before_relaxation": {"source": "a calculated one from the Alexandria database", "space_group": "R-3m", "cell": {"a": 8.203, "c": 22.983}, "sites": [["Rb", "3a", 0, 0, 0], ["Rb", "9e", 0.5, 0, 0], ["Ce", "9d", 0.5, 0, 0.5], ["V", "3b", 0, 0, 0.5], ["S", "6c", 0, 0, 0.2332], ["S", "18h", 0.1578, 0.8422, 0.5624]]}}, "values": {"formation_energy_eV_per_atom": -1.881, "energy_above_hull_meV_per_atom": 60, "cohesive_energy_eV_per_atom": 4.75, "band_gap_eV": 0.0, "states_at_fermi_level_per_eV_per_atom": 0.94, "unenhanced_sommerfeld_coefficient_mJ_per_K2_per_mol_of_atoms": 2.22, "density_g_per_cm3": 4.05, "volume_Å3_per_atom": 27.43, "magnetic_order": "ferromagnetic", "kind_of_order_is_decided_in_this_method": false, "net_moment_μB_per_formula_unit": 5.0, "dimensions_of_bonding": 3, "is_polar": false, "nearest_neighbours_Å": {"V–S": 2.68, "Ce–S": 2.81, "Rb–S": 3.27}, "neighbours": {"Rb1": "6 S at 3.41 Å [RbS₆ octahedron, angles 78 to 102°]", "Rb2": "6 S (2 at 3.27 and 4 at 3.29 Å) [RbS₆ octahedron, angles 73 to 107°]", "Ce": "6 S at 2.81 Å [CeS₆ octahedron, angles 81 to 99°]", "V": "6 S at 2.68 Å [VS₆ octahedron, angles 87 to 93°]", "S1": "3 Ce at 2.81 Å and 3 Rb at 3.27 Å", "S2": "1 V at 2.68 Å, 2 Ce at 2.81 Å and 3 Rb (2 at 3.29 and 1 at 3.41 Å)"}, "lowest_mixture_of_other_formulas": [{"formula": "RbCeS2", "space_group": "R-3m", "share_of_atoms": 0.75, "formation_energy_eV_per_atom": -2.128, "structure_is_from": "the Materials Project"}, {"formula": "Rb3VS4", "space_group": "Pnma", "share_of_atoms": 0.167, "formation_energy_eV_per_atom": -1.405, "structure_is_from": "the Materials Project"}, {"formula": "VS", "space_group": "P6_3/mmc", "share_of_atoms": 0.083, "formation_energy_eV_per_atom": -1.338, "structure_is_from": "the Materials Project"}], "energy_above_that_mixture_meV_per_atom": 60}, "notes_on_the_results": {"notes": ["Through its 6 S, Ce shares edges with 4 Ce and 2 V. Through its 6 S, V shares edges with 6 Ce. That count leaves out Rb.", "The magnetic order is undecided, since an order that lay near or below parallel spins in rougher runs has no final run on this structure.", "Any gap is under 0.05 eV. Its Fermi level lies less than 0.1 eV below a gap of about 0.7 eV, with 1 hole between them for every 16 atoms."]}, "run_times": {"relaxation_and_ground_state": ["The learned potential PET-OMat, first guess at the structure, which DFT may not use (16 atoms): 9 s on 4 vCPUs (Intel Xeon).", "r²SCAN+rVV10 single point, 2 runs (16 atoms, spin-polarised): 2.3 min (50 k-points, light settings) and 4.2 min (25 k-points) on 4 vCPUs (Intel Xeon).", "r²SCAN+rVV10 single point, 4 runs (spin-polarised): from 53 s (16 atoms, 100 k-points, light settings) to 5.9 min (16 atoms, 448 k-points) on 16 vCPUs (Intel Xeon), summing to 11 min.", "r²SCAN+rVV10 relaxation, 2 runs (16 atoms, spin-polarised): 5.0 min (108 k-points, 5 steps) and 12 min (448 k-points, 4 steps) on 16 vCPUs (Intel Xeon).", "r²SCAN+rVV10 single point (16 atoms, 100 k-points, light settings): 19 s on 4 vCPUs (Intel Xeon).", "r²SCAN+rVV10 single point, 15 runs (spin-polarised): from 9 s (16 atoms, 100 k-points, light settings) to 2.1 min (16 atoms, 8×8×8 k-mesh) on 16 vCPUs, summing to 8.9 min.", "r²SCAN+rVV10 relaxation, 6 runs (spin-polarised): from 19 s (16 atoms, 108 k-points, 4 steps) to 3.6 min (16 atoms, 8×8×8 k-mesh, 2 steps) on 16 vCPUs, summing to 6.0 min.", "r²SCAN+rVV10 single point with band energies, 2 runs (16 atoms, 8×8×8 k-mesh, spin-polarised): 2.4 min (bands at 5 k-points) and 3.3 min (bands at 150 k-points) on 16 vCPUs (Intel Xeon).", "Together these used 13 vCPU-hours."]}}